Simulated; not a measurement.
{"formula": "Sr3InTi2O9", "space_group": "P-3m1", "property": "magnetic ground state among collinear orders", "method": {"name": "r²SCAN", "program": "dft", "known_error": "On oxides and halides that come out as metals without a U in our tests, it told rightly whether a magnet has a net moment or is an antiferromagnet in 25 of 44, and gave moments to 32 of 38 that have no magnetic order. Its competing phases and elements may have used any of our builds. Put on one zero, their energies agreed within 0.13 meV per atom in nine of ten, but about one magnetic run in fifty ended in another state."}, "notes": ["The moments are spins alone, and a site's is that within a sphere whose radius is about 0.4 of its atom's shortest bond.", "A label such as O1 counts that element's sites, in the structure's order.", "r²SCAN can give a metal moments that are too large, or that the real one lacks, and can choose the wrong order."], "caution": "Some of these results are doubtful; see the notes after them.", "values": {"magnetic_order": "ferromagnetic", "kind_of_order_is_decided_in_this_method": false, "net_moment_μB_per_formula_unit": 1.0, "magnetisation_T": 0.06, "site_moments_μB": {"O1": 0.16, "O2": 0.09}, "spin_polarisation_at_fermi_level_percent": -83, "whole_band_gap_of_the_insulating_spin_eV": 3.53, "list_of_orders": [{"order": "parallel spins", "energy_meV_per_magnetic_atom": 0}, {"order": "no moments", "energy_meV_per_magnetic_atom": 3.5}]}, "structure": {"cell": {"a": 5.652, "c": 6.956}, "sites": [["Sr", "1a", 0, 0, 0], ["Sr", "2d", "1/3", "2/3", 0.3244], ["In", "1b", 0, 0, 0.5], ["Ti", "2d", "1/3", "2/3", 0.8314], ["O", "3e", 0.5, 0, 0], ["O", "6i", 0.1729, 0.8271, 0.68]], "relaxed_in": "r²SCAN", "starting_structure": "a calculated one from the Alexandria database"}, "ground_state": {"method": "r²SCAN", "program": "dft", "energy_above_hull_meV_per_atom": 78}, "notes_on_the_results": {"notes": ["By their coarse meshes of k-points, the list's energies can be several meV off.", "The polarisation is averaged over about 0.1 eV, and is negative since it favours the minority spin.", "The magnetic order is undecided, since the lowest states are too close to rank with confidence. One of them has no moments, and the values are for another.", "No state is clearly lower than this one, of those found from eight collinear starts. The list's distances and energies, per O, are from rougher runs with fewer k-points, on the structure relaxed from parallel spins. With the two compared states relaxed and with the full k-points, the best other state lies 2.3 meV per O higher. One rougher run, whose opposed spins are slight within the atomic spheres, ended 1.7 meV per O above parallel spins, and isn't counted among the other states.", "The ground state's Fermi level lies about 0.3 eV below a gap of about 3.1 eV, with 1 hole between them for every 15 atoms. It is a half-metal, with its gap in the majority spin. The polarisation's average reaches an edge of that gap, so the polarisation isn't a half-metal's 100% in the other spin, and the crystal may only be near one. The crystal's carriers and moments are those of holes in its anions' p bands. A functional without exact exchange spreads such holes too far, and so can a hybrid on the same symmetric structure. A real crystal would probably trap them, on single anions or in bonds between two, and not be a magnetic metal."]}}